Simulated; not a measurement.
{"formula": "YRhSi", "space_group": "P4/nmm", "property": "optical response and colour of a metal", "method": {"name": "r²SCAN", "program": "dft", "known_error": "In our tests on 21 metals, its reflectance near 633 nm missed the measured one by 4 percentage points in the median, but by 19 to 28 in copper, TiN and AuAl₂, and in an earlier test by 38 in VN."}, "notes": ["The spectrum is that of independent particles, without local fields or spin–orbit coupling. The free electrons' damping isn't calculated, but taken as 0.1 eV. The transitions between bands are smeared by 0.1 eV, and their lifetimes, which would smooth peaks and dips, are left out.", "A reflectance is a flat surface's at normal incidence, and the colour is that of its mirror reflection in daylight. They and ε are means over polarisations. The film is free-standing and has that mean ε, and the sunlight is AM1.5G. The sphere is far smaller than the wavelength, and a value for a range is a mean over photon energy. The dip is the lowest clear local minimum from 390 to 750 nm, and its place is only rough.", "These are the figures of the magnetic order that is given, and can change much with that order. The plasma energy and colour can be far off if the moments are false.", "The lowest plasmon is taken as the first energy at which ε₁ rises through zero with an ε₂ under 2, or under 5 if that zero is sharp. The strongest peak of energy loss can lie far higher. Over 8 eV ε₁ often grazes zero, so the plasmon can be many eV wide, and another zero could have counted. Its energy hasn't been tested against measurement."], "caution": "The crystal's structure or ground state is in some doubt; see the notes after the results.", "values": {"unscreened_plasma_energy_of_free_electrons_eV": 3.26, "least_unscreened_plasma_energy_over_polarisations_eV": 3.05, "polarisation_of_plasmon_and_onset": "none, as they are those of the mean ε", "lowest_plasmon_eV": 16.4, "interband_onset_eV": null, "reflectance_percent": {"450 nm": 45, "550 nm": 49, "633 nm": 50, "650 nm": 50}, "permittivity_at_633_nm": {"ε1": 1.2, "ε2": 16}, "dip_in_reflectance": {"wavelength_nm": 480, "reflectance_percent": 42}, "interband_ε2": {"0.5 eV": 38, "0.75 eV": 33, "1 eV": 35, "1.25 eV": 27, "1.5 eV": 22, "2 eV": 16, "3 eV": 12, "5 eV": 6.8}, "colour_CIELAB": {"L*": 75, "a*": 0, "b*": 4, "C*": 4}, "sunlight_absorbed_by_an_opaque_piece_percent": 47, "daylight_through_a_10_nm_film_percent": 30, "width_of_hyperbolic_range_eV": 0.0, "absorption_of_a_small_sphere_in_water_um2_per_um3": {"400 to 700 nm": 18, "700 to 1350 nm": 5.9}, "mean_interband_ε2_from_800_to_2500_nm": 30}, "structure": {"origin_choice": 2, "cell": {"a": 4.044, "c": 6.899}, "sites": [["Y", "2c", 0.25, 0.25, 0.3297], ["Rh", "2a", 0.75, 0.25, 0], ["Si", "2c", 0.25, 0.25, 0.8016]], "relaxed_in": "r²SCAN", "starting_structure": "a calculated one from the Alexandria database"}, "ground_state": {"method": "r²SCAN", "program": "dft", "energy_above_hull_meV_per_atom": 43, "magnetic_order": "ferromagnetic", "kind_of_order_is_decided_in_this_method": false}, "notes_on_the_results": {"notes": ["The free electrons' plasma energy is 3.26 eV (3.4 across c and 3.1 along c). The mean ε₁ first rises through zero at 0.61 eV, but with an ε₂ of 38 that is too damped to count as a plasmon. The lowest zero that is sharp, or has little loss, is the plasmon at 16.40 eV.", "Up to 8 eV, the mean ε₂ of the transitions between bands has a local peak of 8.9 at 4.4 eV. It is already over 1 at 0.3 eV, the lowest energy that is looked at, so no onset is given. A clear window, in which it stays under 1 just above the plasmon, is looked for only where the plasmon lies under 5 eV.", "At 633 nm, by axis, ε is 3.5 + 18i across c and −3.5 + 12i along c. Depending on the polarisation, it reflects 49% across c and 52% along c, a contrast of 4 points by the unrounded values.", "The absorption of a small sphere of it in water has no strong, clear peak between 0.5 and 5 eV, but rises to 53 μm² per μm³ by 5 eV. The sphere's plasmon needs ε₁ near −3.5 and a small ε₂.", "From 0.96 eV to 2.31 eV, ε₁ is negative for one polarisation and positive for another, and that is the widest of several such stretches. But to count as hyperbolic it has to be larger in size than ε₂ in both, and no such range is 0.05 eV wide. Within that stretch it comes nearest at 1.96 eV, where ε is 3.5 + 18i across c and −3.5 + 12i along c.", "The remaining notes are on the crystal's structure and ground state.", "The crystal lies 43 meV per atom above another structure of this formula, one from the Materials Project in space group Pnma.", "The magnetic order is undecided, since a rougher run with opposed spins, which are slight within the atomic spheres, ended near or below parallel spins and wasn't followed up. DFT often gives a metal weak moments that the real one lacks, so this one's may not be real."]}, "run_times": {"this_property": ["r²SCAN single point with independent-particle optics (6 atoms, 720 k-points, 180-point k-mesh for the optics, 88 bands, k·p interpolation between the k-points, spin-polarised): 1.9 min on 4 vCPUs (Intel Xeon)."]}}